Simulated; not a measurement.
{"formula": "Rb3UI2Cl6", "space_group": "C2/m", "property": "effective masses", "method": {"name": "r²SCAN+U without spin–orbit coupling or phonons, as the bare bands' conductivity masses, averaged over each edge's carriers at 300 K", "program": "The DFT code and BoltzTraP2 26.3.1"}, "notes": ["A carrier's mass is the harmonic mean over directions.", "The distance to the next band is the least at one k-point, among the states within 0.1 eV of the edge.", "A density-of-states mass is that of one band with both spins which would hold as many carriers.", "The moments are held in their order, which a real crystal may have lost at 300 K. Another order, even of nearly the same energy, can halve or double a heavy mass.", "Values are capped at 50 mₑ. A heavier mass is only rough, and the interpolation's noise can make it far too light.", "These masses can depend strongly on the U, and with the same U two codes differed by a quarter in one of our tests. Real carriers in such a crystal may hop as small polarons, which are left out.", "In reality an actinide's 5f bands are much changed by spin–orbit coupling and by correlation, which are left out, so the figures for any edge that is made of them are only a rough guide.", "Coordinates of k are in the reciprocal axes of the conventional cell.", "The remaining notes are on the crystal's structure and ground state.", "The ground state's moments on uranium are the spins alone, without the orbital moments that spin–orbit coupling brings. The real moments on uranium, and their order, may be quite different, or they may vanish.", "The ground state's two gaps alone don't show whether spin–orbit coupling has inverted the bands.", "In our tests on UO₂, CeO₂ and CeF₃, the gap in r²SCAN+U was about 1 to 3 eV too narrow (against the measured gaps in Chen and Kaltsoyannis, J. Phys. Chem. C 126, 11426, 2022; Lukens et al., Chemical Science, 2023; and Itoh et al., Journal of Luminescence, 2009).", "With spin–orbit coupling a gap in r²SCAN+U is usually too narrow, unless the bands are inverted, so it needn't be nearer the real one than the gap without.", "r²SCAN+U can choose the wrong magnetic order, or give one to a crystal that really has none."], "caution": "Some of these results are doubtful; see the notes after them.", "structure": {"cell": {"a": 17.856, "b": 9.263, "c": 5.801, "beta": 90.07}, "sites": [["Rb", "2a", 0, 0, 0], ["Rb", "4f", 0.25, 0.25, 0.5], ["U", "2d", 0, 0.5, 0.5], ["I", "4i", 0.1983, 0, 0.9627], ["Cl", "4i", 0.3845, 0, 0.2495], ["Cl", "8j", 0.0633, 0.302, 0.2644]], "relaxed_in": "r²SCAN+U (U = 1 eV on uranium)", "starting_structure": "a calculated one from the Alexandria database"}, "values": {"electron_mass_mₑ": "over 50", "electron_masses_by_direction_mₑ": {"along a": 28, "along b": "over 50", "along c": "over 50"}, "electron_density_of_states_mass_mₑ": 11, "effective_density_of_conduction_states_at_300_K_per_cm3": 9.7e+20, "conduction_bottom_at": "zone-boundary point k = (1, 0, 0)", "distance_to_the_next_conduction_band_of_its_spin_eV": 0.0, "distance_to_the_conduction_bottom_of_the_other_spin_eV": 0.5, "hole_mass_mₑ": 5.3, "hole_masses_by_direction_mₑ": {"along b": 2.4, "along c": 7.5, "along a": "over 50"}, "hole_density_of_states_mass_mₑ": 5.3, "effective_density_of_valence_states_at_300_K_per_cm3": 3e+20, "valence_top_at": "Γ", "distance_to_the_next_valence_band_of_its_spin_eV": 0.05, "distance_to_the_valence_top_of_the_other_spin_eV": 0.0}, "ground_state": {"method": "r²SCAN+U", "program": "dft", "energy_above_hull_meV_per_atom": 86, "magnetic_order": "ferromagnetic", "kind_of_order_is_decided_in_this_method": false}, "notes_on_the_results": {"notes": ["Electrons, whose edge lies at the zone-boundary point k = (1, 0, 0): 27.9 mₑ along a, 73 along b and 100 along c, with a harmonic mean of 51. Their density-of-states mass, that of one band with both spins which would hold as many carriers as all their valleys do, is 11.4 mₑ. At the edge's own wavevector, the next band of its spin lies 0.07 eV higher. Among the states within 0.1 eV of the edge, that vertical distance falls to zero. The other spin's edge lies about 0.50 eV higher.", "The valence band comes within 0.02 eV of its top at the zone-boundary point k = (1, 0, 0) too.", "Holes, whose edge lies at Γ: 2.37 mₑ along b, 7.55 along c and 76 along a, with a harmonic mean of 5.29. Their band comes within 0.02 eV of that edge at the zone-boundary point k = (1, 0, 0), where the gap counts as direct. Their density-of-states mass, that of one band with both spins which would hold as many carriers as all their valleys do, is 5.26 mₑ. At the edge's own wavevector, the next band of its spin lies 0.19 eV lower. Among the states within 0.1 eV of the edge, that vertical distance falls to about 0.05 eV. The other spin's edge lies at about the same level.", "The gap of these bands, 0.89 eV, is well under HSE06's, 1.68, so their edges may be other states than the real ones, or have other shapes.", "The remaining notes are on the crystal's structure and ground state.", "The magnetic order is undecided, since the lowest states are too close to rank with confidence."], "on_the_method": {"known_error": "We have no test on magnets or on bands as narrow as its electrons' and holes', whose masses depend strongly on the functional and the U, and whose real carriers often hop as small polarons."}}, "run_times": {"this_property": ["r²SCAN+U single point with band energies, 5 runs (12 atoms, 96 k-points, spin-polarised): from 52 s (bands at 37 k-points) to 3.5 min (bands at 320 k-points) on 16 vCPUs (Intel Xeon), summing to 9.6 min.", "BoltzTraP2, band interpolation and Boltzmann transport (12 atoms, 16 bands, 335 irreducible k-points): 8 s on 4 vCPUs (AMD EPYC).", "Together these used 2.6 vCPU-hours."]}}